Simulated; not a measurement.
{"material": "amorphous SiO₂/largely crystalline HfO₂ with an oxide layer of 50% Dy and 50% Gd, at 3.6×10¹⁴ cations/cm²", "family": "thinner and thicker dipole layers between amorphous silica and largely crystalline hafnia", "design": {"dopant": "Dy", "codopant": "Gd", "share": 50, "cations": 4}, "added_cations_1e14_per_cm2": {"Dy": 1.81, "Gd": 1.81}, "method": "Learned potentials made this structure. NEP89 quenched the two films, and PET-MAD relaxed them, and then, with every mass set to 25 u, melted the middle of the stack at 5000 K, held it at 3200 K for 4.5 ps, cooled it to 1400 K in 9 ps and then to 100 K, and relaxed it. r²SCAN in VASP at 420 eV (PAW, Γ point, dipole correction) then relaxed it for up to 12 steps, towards 0.12 eV/Å. Atoms tagged 0 stayed where the potentials put them, and those tagged 2 moved as one body. A threshold shift is the vacuum step of a blank, which is the same stack with a layer of HfO₂, less this stack's. The learned potential is poor for open 4f shells, so it melted Y in place of Dy, and only the DFT relaxation tells the two apart. There Dy is trivalent, with its 4f electrons held in the core, so their levels are left out of the gap. The learned potential is poor for open 4f shells, so it melted Y in place of Gd, and only the DFT relaxation tells the two apart. There Gd is trivalent, with its 4f electrons held in the core, so their levels are left out of the gap. Our DFT code has no PAW file of Eu, Gd or Yb with 4f in the core, so VASP calculated these cells. The undoped ones are our DFT code's. The blank's layer has as many cations as this one. What HSE06 adds to the blank is taken from a blank with eight. No cell was tested for whether bonds still join the silica to the hafnia.", "check_against_measurements": "At this dose the method failed its check. With La, Al and Y, mean shifts from the blank were 0.165 V off, where predicting no shift gives 0.166, though the three came out in the measured order. From the stack with no layer, which wasn't the check's zero, they were 0.05 V off. The measured values were interpolated or scaled from other doses, and the other elements and quantities are unchecked at this one. Measured with Dy alone, in other stacks: about −0.25 V from a 1 nm cap, of which an unknown share reached the interface (Van Elshocht et al., Journal of Vacuum Science and Technology B 27, 209, 2009). Measured with Gd alone, in other stacks: about −0.35 V from a cap of unknown dose, though +0.11 V without the gate's silicon overlayer (Caraveo-Frescas et al., Applied Physics Letters, 2012).", "limits": "There is no silicon channel, gate metal or fixed charge, and the layer was put at the interface by hand. The potentials have no explicit long-range electrostatics. PET-MAD's energies favour large dipoles more than r²SCAN's do, so it probably exaggerates differences between layers. The slab's free faces can set its gap. The melt's height is fixed by an assumed volume for each oxide, which the added thickness mostly repeats.", "note": "This is one small glass. Its step scatters from glass to glass by 0.6 to 1.2 V, depending on the layer, so only the mean of many is a prediction. A state's shares are of its weight inside VASP's PAW spheres, and another division would give other shares.", "caution": "Some of these results are doubtful; see the notes after them.", "zero_of_the_shifts": "The blank only adds HfO₂ to HfO₂, which should shift nothing, yet its vacuum step lies 0.21 ± 0.05 V from that of the stack with no layer, for an unknown cause. So the zero of these shifts is unsure by about that much, and those from the blank were mostly more negative than the measured ones.", "threshold_shift_of_all_cells_V": {"mean": -0.305, "standard_error": 0.072, "cells": 127, "mean_from_the_stack_with_no_layer": -0.09}, "r2SCAN": {"vacuum_step_hafnia_less_silica_eV": -0.162, "slab_gap_eV": 4.126, "highest_filled_state_shares": {"O": 0.94, "Si": 0.0, "Hf": 0.06, "Gd": 0.0, "Dy": 0.0}, "lowest_empty_state_shares": {"O": 0.32, "Si": 0.13, "Hf": 0.19, "Gd": 0.11, "Dy": 0.25}, "threshold_shift_V": -1.571, "largest_force_left_eV_per_angstrom": 1.383, "dopants": {"Dy": {"effective_coordination_number": 4.85, "oxygen_bond_angstrom": 2.256, "share_of_its_oxygens_on_Si": 0.33, "share_of_its_oxygens_on_Hf": 0.67}, "Gd": {"effective_coordination_number": 5.89, "oxygen_bond_angstrom": 2.321, "share_of_its_oxygens_on_Si": 0.36, "share_of_its_oxygens_on_Hf": 0.91}}, "Si_O_Si_bridges": 44, "oxygens_on_one_Si": 8, "O_O_bonds": 0}, "structure_from_the_learned_potentials": {"cell_angstrom": [10.5, 10.5, 28.0], "elements": "O O O O Si O O Si Si Si O O Si O O O O Si Si O O O O O Si Si O Si O O O O O Si Si Si O Si Si Si Si O O O O O O Si O O O O O O O O O O Si Si Si O O Si O O Si O O O Si O O O O O Hf O O Hf O O O O Hf O O O O O O O Hf O Hf O Hf O O Hf O O Hf Hf Hf Hf O Hf Hf O O Hf O O Hf O O O O O O Hf Hf O Hf O O O O O Hf Hf Hf O O Hf O Hf O O Hf O O O Gd Gd O O Dy O O O Dy O", "tags": "1011010000011000100100010110010101111111100011011001010111101110100100012111122221221221111122111222111211122112121221212111211212122222122112221111111111", "positions_angstrom": [[2.621, 6.776, 10.318], [8.428, 9.501, 7.524], [1.08, 2.716, 9.804], [8.743, 6.862, 14.358], [6.46, 1.243, 6.047], [3.588, 6.154, 12.657], [7.334, 5.438, 5.764], [0.918, 10.482, 6.561], [5.293, 10.36, 8.292], [8.407, 6.592, 6.222], [3.147, 2.494, 6.13], [8.816, 4.501, 12.904], [7.106, 7.988, 11.268], [2.041, 4.934, 6.1], [6.105, 4.55, 8.014], [6.341, 0.931, 7.64], [5.291, 10.321, 9.914], [0.314, 2.493, 8.374], [7.405, 8.448, 8.219], [2.2, 9.921, 10.183], [0.814, 1.424, 7.284], [8.409, 8.034, 5.392], [5.873, 8.886, 7.831], [4.832, 5.34, 10.151], [0.693, 5.272, 6.968], [6.492, 0.205, 10.937], [5.822, 1.249, 11.999], [3.574, 0.929, 6.175], [9.287, 2.164, 8.767], [4.985, 2.764, 9.975], [3.861, 0.274, 7.651], [3.604, 9.445, 12.624], [2.281, 0.068, 5.663], [0.802, 9.51, 9.427], [9.69, 3.106, 12.913], [8.045, 5.888, 13.27], [4.794, 3.545, 12.545], [1.119, 6.589, 9.74], [9.153, 1.335, 10.177], [5.595, 4.026, 13.923], [2.57, 10.395, 11.715], [7.872, 6.982, 7.715], [10.147, 10.115, 5.613], [5.003, 0.852, 5.377], [8.1, 6.931, 11.964], [0.362, 8.017, 9.945], [0.218, 3.897, 7.633], [4.606, 2.323, 11.515], [3.271, 1.395, 11.631], [9.927, 5.966, 6.197], [1.153, 6.205, 8.196], [7.149, 9.554, 11.89], [7.592, 0.254, 5.387], [1.255, 10.3, 12.632], [3.555, 4.084, 8.141], [7.638, 0.839, 10.062], [0.699, 3.538, 12.4], [6.474, 5.443, 13.6], [1.19, 3.92, 10.914], [6.264, 4.364, 6.382], [3.554, 5.684, 11.093], [10.175, 0.056, 10.005], [0.43, 5.312, 10.494], [4.898, 4.13, 9.054], [9.249, 2.11, 11.621], [6.743, 2.852, 5.932], [3.355, 4.049, 6.515], [2.754, 4.25, 11.047], [0.94, 9.397, 7.765], [4.732, 4.597, 5.827], [8.635, 9.6, 5.914], [7.608, 8.347, 9.793], [4.527, 9.501, 20.807], [3.7, 7.616, 15.029], [3.638, 9.477, 16.99], [3.165, 4.246, 18.879], [9.708, 3.964, 17.132], [7.296, 0.754, 22.567], [1.998, 9.499, 20.601], [0.756, 2.501, 22.189], [7.295, 7.757, 22.579], [5.6, 7.538, 11.449], [7.295, 4.25, 22.573], [4.852, 4.255, 22.616], [4.361, 0.911, 17.265], [4.852, 7.749, 22.618], [4.531, 2.503, 20.802], [2.965, 5.892, 16.807], [8.499, 0.776, 19.043], [8.226, 4.171, 18.846], [4.399, 4.514, 14.971], [0.595, 4.358, 18.53], [6.0, 2.502, 22.196], [9.774, 9.5, 20.81], [4.275, 4.217, 17.039], [0.646, 10.31, 15.259], [7.261, 2.265, 18.471], [4.854, 0.754, 22.618], [7.247, 6.01, 20.618], [5.999, 9.501, 22.199], [0.369, 5.103, 15.764], [3.349, 7.437, 18.894], [4.759, 7.911, 13.23], [0.75, 6.002, 22.192], [1.863, 2.574, 18.47], [9.618, 0.936, 15.842], [0.902, 7.622, 14.569], [3.412, 7.751, 21.087], [5.995, 6.002, 22.199], [8.583, 5.77, 16.915], [8.486, 7.717, 19.003], [8.66, 7.753, 21.1], [4.386, 0.721, 15.237], [7.245, 9.503, 20.614], [7.322, 6.169, 18.426], [4.529, 6.003, 20.799], [10.108, 4.255, 22.62], [9.778, 2.477, 14.371], [2.049, 7.755, 22.565], [3.146, 1.02, 18.901], [9.776, 6.005, 20.806], [1.812, 6.077, 18.53], [7.673, 9.498, 18.346], [8.323, 2.462, 16.786], [3.415, 4.253, 21.084], [0.312, 2.141, 17.223], [5.481, 2.79, 17.716], [2.002, 2.504, 20.601], [6.251, 8.046, 17.801], [2.049, 4.248, 22.558], [4.365, 7.631, 17.201], [3.417, 0.752, 21.084], [8.663, 4.254, 21.099], [10.109, 0.753, 22.619], [9.778, 2.505, 20.806], [0.754, 9.499, 22.191], [0.553, 7.26, 17.649], [8.666, 0.753, 21.096], [2.049, 0.749, 22.555], [5.552, 5.674, 17.593], [10.059, 6.901, 15.975], [1.999, 6.008, 20.605], [10.106, 7.75, 22.623], [7.251, 2.507, 20.612], [2.391, 5.873, 14.641], [2.721, 9.752, 14.954], [8.578, 0.101, 14.271], [6.216, 0.416, 17.897], [6.407, 0.556, 14.209], [5.987, 8.905, 14.26], [6.444, 2.796, 14.436], [8.83, 9.778, 16.805], [10.108, 9.259, 13.567], [3.034, 2.579, 16.825]]}, "structure_after_r2SCAN": {"cell_angstrom": [10.5, 10.5, 28.0], "elements": "O O O O Si O O Si Si Si O O Si O O O O Si Si O O O O O Si Si O Si O O O O O Si Si Si O Si Si Si Si O O O O O O Si O O O O O O O O O O Si Si Si O O Si O O Si O O O Si O O O O O Hf O O Hf O O O O Hf O O O O O O O Hf O Hf O Hf O O Hf O O Hf Hf Hf Hf O Hf Hf O O Hf O O Hf O O O O O O Hf Hf O Hf O O O O O Hf Hf Hf O O Hf O Hf O O Hf O O O Gd Gd O O Dy O O O Dy O", "tags": "1011010000011000100100010110010101111111100011011001010111101110100100012111122221221221111122111222111211122112121221212111211212122222122112221111111111", "positions_angstrom": [[2.609, 6.823, 10.215], [8.428, 9.501, 7.524], [1.008, 2.739, 9.839], [8.417, 7.033, 14.025], [6.46, 1.243, 6.047], [3.53, 6.172, 12.514], [7.334, 5.438, 5.764], [0.918, 10.482, 6.561], [5.293, 10.36, 8.292], [8.407, 6.592, 6.222], [3.147, 2.494, 6.13], [8.642, 4.491, 12.831], [7.016, 7.947, 11.165], [2.041, 4.934, 6.1], [6.105, 4.55, 8.014], [6.341, 0.931, 7.64], [5.351, 10.321, 9.917], [0.314, 2.493, 8.374], [7.405, 8.448, 8.219], [2.171, 9.95, 10.057], [0.814, 1.424, 7.284], [8.409, 8.034, 5.392], [5.873, 8.886, 7.831], [4.844, 5.358, 10.112], [0.693, 5.272, 6.968], [6.515, 0.164, 11.018], [5.764, 1.178, 12.05], [3.574, 0.929, 6.175], [9.287, 2.164, 8.767], [5.004, 2.726, 9.905], [3.861, 0.274, 7.651], [3.428, 9.378, 12.455], [2.281, 0.068, 5.663], [0.745, 9.517, 9.405], [9.653, 3.199, 12.948], [7.822, 5.874, 13.072], [4.734, 3.556, 12.342], [1.084, 6.622, 9.723], [9.157, 1.375, 10.211], [5.344, 4.084, 13.772], [2.494, 10.419, 11.591], [7.872, 6.982, 7.715], [10.147, 10.115, 5.613], [5.003, 0.852, 5.377], [7.888, 6.681, 11.637], [0.308, 8.033, 9.944], [0.218, 3.897, 7.633], [4.609, 2.246, 11.434], [3.235, 1.386, 11.506], [9.927, 5.966, 6.197], [1.153, 6.205, 8.196], [7.247, 9.459, 11.871], [7.592, 0.254, 5.387], [1.134, 10.378, 12.461], [3.555, 4.084, 8.141], [7.63, 0.928, 10.195], [0.663, 3.708, 12.452], [6.257, 5.474, 13.459], [1.133, 3.977, 10.912], [6.264, 4.364, 6.382], [3.523, 5.71, 10.981], [10.12, 0.048, 10.011], [0.374, 5.374, 10.502], [4.898, 4.13, 9.054], [9.345, 2.129, 11.673], [6.743, 2.852, 5.932], [3.355, 4.049, 6.515], [2.696, 4.296, 10.919], [0.94, 9.397, 7.765], [4.732, 4.597, 5.827], [8.635, 9.6, 5.914], [7.637, 8.398, 9.765], [4.1, 9.338, 20.288], [3.402, 7.571, 14.758], [3.361, 9.38, 16.667], [2.769, 4.122, 18.445], [9.451, 3.866, 16.275], [6.869, 0.592, 22.047], [1.571, 9.336, 20.082], [0.329, 2.339, 21.67], [6.868, 7.594, 22.059], [5.466, 7.667, 11.317], [6.868, 4.087, 22.054], [4.425, 4.093, 22.096], [4.009, 0.804, 16.859], [4.425, 7.586, 22.099], [4.104, 2.341, 20.283], [2.605, 5.754, 16.412], [8.057, 0.578, 18.456], [7.82, 4.038, 18.332], [4.051, 4.526, 14.675], [0.24, 4.26, 17.779], [5.574, 2.339, 21.676], [9.347, 9.338, 20.29], [3.905, 4.096, 16.681], [0.307, 10.345, 14.95], [6.945, 2.225, 17.933], [4.427, 0.591, 22.099], [6.82, 5.847, 20.098], [5.572, 9.338, 21.68], [-0.006, 5.294, 15.214], [2.957, 7.295, 18.449], [4.636, 7.923, 13.124], [0.324, 5.839, 21.672], [1.486, 2.455, 18.017], [9.288, 0.67, 15.806], [0.55, 7.798, 14.272], [2.986, 7.589, 20.567], [5.568, 5.84, 21.68], [8.302, 5.67, 16.432], [8.099, 7.552, 18.501], [8.233, 7.59, 20.581], [3.931, 0.728, 14.899], [6.818, 9.34, 20.094], [6.99, 5.956, 17.94], [4.103, 5.841, 20.28], [9.681, 4.093, 22.101], [9.71, 2.739, 14.502], [1.622, 7.592, 22.046], [2.758, 0.882, 18.438], [9.349, 5.842, 20.286], [1.408, 5.939, 18.056], [7.281, 9.276, 17.814], [7.984, 2.342, 16.279], [2.989, 4.09, 20.564], [-0.08, 1.927, 16.94], [5.091, 2.614, 17.395], [1.575, 2.341, 20.082], [5.885, 7.908, 17.373], [1.622, 4.086, 22.039], [3.995, 7.507, 16.807], [2.991, 0.589, 20.565], [8.237, 4.091, 20.579], [9.682, 0.59, 22.099], [9.351, 2.343, 20.287], [0.327, 9.336, 21.671], [0.246, 7.265, 17.31], [8.239, 0.59, 20.576], [1.622, 0.587, 22.035], [5.223, 5.542, 17.139], [9.645, 7.138, 15.702], [1.573, 5.845, 20.086], [9.68, 7.587, 22.103], [6.824, 2.345, 20.092], [1.976, 5.876, 14.268], [2.345, 9.67, 14.616], [8.35, 0.314, 14.09], [6.046, 0.308, 16.856], [6.154, 0.667, 14.485], [5.754, 8.998, 14.18], [6.139, 2.893, 14.448], [8.638, 9.192, 16.339], [9.798, 9.429, 13.224], [2.677, 2.475, 16.409]]}, "notes_on_the_results": {"known_limit": "Where our DFT code holds a lanthanide's 4f shell in the core, it uses pslibrary's PAW files with an added f projector. That projector was set by agreement with VASP, so a repeat in VASP isn't wholly independent. "}, "run_times": ["melt and quench of 2 cells with the learned potential PET-MAD, 64 runs (154 atoms): 1,922 to 4,210 s each on 4 vCPUs (AMD EPYC, Intel Xeon).", "r²SCAN relaxation in VASP, 128 runs (154 atoms): 624 to 10,352 s each on 16 vCPUs (AMD EPYC, Intel Xeon).", "HSE06 single point in VASP, 4 runs (154 atoms): 999 to 1,909 s each on 16 vCPUs (AMD EPYC, Intel Xeon)."]}